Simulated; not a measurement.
{"formula": "K2Cd(SeCN)4·2H2O", "space_group": "C2/c", "property": "lattice thermal conductivity", "of": {"temperature_K": 600}, "method": {"name": "the phonons' Boltzmann equation with three-phonon, four-phonon and isotope scattering, and wave-like tunnelling between branches, on forces from r²SCAN+rVV10", "program": "The DFT code, phono3py 4.13 and FourPhonon 1.3, with our own scripts for the force constants", "known_error": "In our tests near 300 K, some in PBEsol, crystals that were too anharmonic for this method or had imaginary modes came out at 0.3 to 4 times the measured value."}, "notes": ["An element's sites are numbered in the order in which the structure lists them.", "Wavevectors q are in the reciprocal axes of the conventional cell.", "The remaining notes are on the crystal's structure and ground state.", "The gap in r²SCAN+rVV10 is typically 20 to 30% too narrow, by our tests."], "caution": "Some of these results are doubtful; see the notes after them.", "structure": {"cell": {"a": 21.472, "b": 4.297, "c": 17.79, "beta": 112.39}, "sites": [["K", "8f", 0.1777, 0.0718, 0.0536], ["Cd", "4e", 0, 0.5474, 0.25], ["C", "8f", 0.0624, 0.325, 0.6025], ["C", "8f", 0.1558, 0.3494, 0.386], ["O", "8f", 0.2389, 0.3404, 0.7878], ["N", "8f", 0.1101, 0.4311, 0.5958], ["N", "8f", 0.1861, 0.4564, 0.4499], ["H", "8f", 0.1907, 0.3589, 0.7717], ["H", "8f", 0.2458, 0.1486, 0.7609], ["Se", "8f", 0.0095, 0.1469, 0.885], ["Se", "8f", 0.1098, 0.1831, 0.2866]], "relaxed_in": "r²SCAN+rVV10", "starting_structure": "a measured one from the Crystallography Open Database"}, "values": {"conductivity_W_per_m_K": null}, "ground_state": {"method": "r²SCAN+rVV10", "program": "dft", "energy_above_hull_meV_per_atom": 232, "magnetic_order": "none"}, "notes_on_the_results": {"notes": ["The conductivity isn't settled, since at 600 K the calculated widths of its phonons are on average 82.7% of their frequencies, counting none as over 100%, and we trust this perturbation theory only up to 8%. Without four-phonon scattering, whose calculated rates are unsure once they are so high, the mean width would be 9.1%. The fitted force constants give no imaginary phonon.", "The solution itself came to 2.03 W/(m K), as a mean over directions. That and the figures below may be far off, and count as no values. In our tests, crystals that were too anharmonic mostly came out at 0.4 to 0.9 times their measured conductivities, but CuI at 4 times. The force constants were fitted to the forces in 70 randomly displaced supercells, with Born charges found by perturbation theory with r²SCAN.", "By direction, the solution came to 3.01 W/(m K) along a, 1.35 along b and 1.72 along c, and its principal values are 1.35, 1.66 and 3.06. The lowest lies along b.", "The heat capacity is 1.88 MJ/(m³ K). In displacements as large as classical thermal motion's, the cubic forces are 29% of the harmonic ones. The strongest bonds set that figure, which says little of a loosely held atom. Over all the modes, most of which carry little heat, the phonons' widths are on average 82.7% of their frequencies, and would be 9.1% without four-phonon scattering. Four-phonon collisions make 82% of the scattering of those that carry the heat.", "Half of the heat is carried by phonons below 30 cm⁻¹, and nine tenths below 759, in a spectrum that reaches 3726 and whose widest gap runs from 2158 to 3097. Half is carried by free paths of over 0.22 nm, in modes that hold 1.8% of the heat capacity. Half is carried by phonons that are faster than 1.3 km/s, and half by those that live longer than 0.25 ps. These medians follow whichever modes still carry the heat, so more scattering can raise them. Those figures are of the mean over directions. In the worst one, half of the heat is carried by modes that hold 1.8% of the heat capacity, and the carriers' velocities have a median component that way of 1.4 km/s, and their lifetimes a median of 0.12 ps. In the best, those are 0.20%, 1.00 km/s and 0.53 ps.", "By frequency, in steps of 100 cm⁻¹ from zero, the shares of the heat are 73, 6, 4, 6, 0, 0, 0, 3, 3 and 6%, with 1% above 1000. By branch, counted from the lowest at each wavevector, the first 6 carry 18, 15, 9, 7, 6 and 2%, and the other 120 together 42%.", "These are the 8 modes with the largest shares of the heat on this mesh of 126 wavevectors, each with its number of equivalent wavevectors, its frequency, speed and lifetime, and their joint share: branch 1 at q = (1/3, 0, 0), ×2, 8 cm⁻¹, 1.5 km/s, 4.3 ps, 4.6%; branch 4 at q = (0, 1/7, 0), ×2, 26 cm⁻¹, 1.9 km/s, 0.65 ps, 2.8%; branch 3 at q = (1/3, 0, 0), ×2, 16 cm⁻¹, 2.5 km/s, 0.82 ps, 2.4%; branch 1 at q = (1/3, 0, −1/3), ×2, 11 cm⁻¹, 1.6 km/s, 1.5 ps, 2.4%; branch 3 at q = (0, 1/7, 1/3), ×4, 23 cm⁻¹, 1.6 km/s, 0.51 ps, 2.2%; branch 2 at q = (1/3, 0, 0), ×2, 9 cm⁻¹, 1.8 km/s, 1.5 ps, 2.2%; branch 2 at q = (1/3, 1/7, −1/3), ×4, 20 cm⁻¹, 1.5 km/s, 0.49 ps, 1.9%; branch 2 at q = (0, 0, 1/3), ×2, 9 cm⁻¹, 1.3 km/s, 1.6 ps, 1.7%. The modes nearest Γ also stand for the longer waves that the mesh misses, so their shares, and those of the lowest frequencies, depend on the mesh. The four-phonon rates are sampled at random, so the lifetime and share of a mode that is scattered mostly that way can be far off.", "It would be 8% higher without four-phonon scattering, the same with one isotope of each element, and the same by relaxation times. Tunnelling between modes gives 99% of it, or 2.0 W/(m K), which is left out of the shares of the heat above. In grains of 100 nm, whose walls scatter every phonon, it is 2.03 W/(m K), or 100% as much. That includes 2.0 W/(m K) of tunnelling, which was calculated again with the walls' scattering added to the modes' widths. Of the heat in those grains, tunnelling aside, half is carried below 30 cm⁻¹ and nine tenths below 759, and the lowest three branches carry 42%. With tunnelling, the conductivity within such a grain is 3.01 W/(m K) along a, 1.35 along b and 1.72 along c. Tunnelling isn't calculated again for the mean values without four-phonon scattering and with one isotope of each element, but is held at 2.0 W/(m K).", "By the fitted force constants, the lowest optical mode at Γ is 19 cm⁻¹, moving the atoms mostly along b, with 52% of its kinetic energy on Se (29% on Se2 and 23% on Se1) and 37% on Cd; and the lowest mode of the waves that double the cell, at q = (0, 0, 1/2), is 11 cm⁻¹, with 52% of its kinetic energy on Se (27% on Se2 and 25% on Se1) and 19% on Cd. Under 40 cm⁻¹ the fit can be off by tens of cm⁻¹, and can hide a weak instability. A mode can be low because its atoms are heavy, so these shares needn't show which atom is held most loosely.", "At 600 K its phonons are strongly damped. Heat then also shifts their frequencies, which is left out, and can change the value by a third or more. The widths and the four-phonon share may be too high, and the conductivity too low, since the crystal has stiff bonds, with phonons up to 3726 cm⁻¹, and where such bonds swing, as in a molecular ion, this method can overstate four-phonon scattering. Hydrogen's zero-point motion is large, and its effect on the force constants is left out. In our test, r²SCAN gave LiH 1.5 times its measured conductivity, and NaH 3 times a pressed pellet's.", "In its harmonic spectrum, by frozen waves, a mode at Γ or on the zone's boundary is too soft, beside the calculation's noise, to be sure of its frequency or that it's real."]}, "run_times": {"this_property": ["Drawing of randomly displaced supercells: 4 s on 4 vCPUs (AMD EPYC).", "r²SCAN+rVV10 single point, 74 runs: from 12 s (126 atoms, 1 k-point) to 1.9 min (210 atoms, 3 k-points) on 16 vCPUs (Intel Xeon), summing to 54 min.", "r²SCAN DFPT permittivity and Born charges with their ground state (42 atoms, 20 k-points, further k-points of its own for the field's response): 84 s on 16 vCPUs (Intel Xeon).", "phono3py and FourPhonon, phonon Boltzmann transport with three-phonon scattering and randomly sampled four-phonon processes, after a fit of force constants to given forces (42 atoms, 126 three-phonon q-points): 20 min on 16 vCPUs (AMD EPYC).", "Together these used 20 vCPU-hours."]}}